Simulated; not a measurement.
{"series": "Ta on Ga's site in different crystals, at a charge of +2, as a scatterer of heat", "what_changes": "the host, in order of its own conductivity", "about": "These values are gathered from the members' own records, and the series may have further members that aren't given here. A pair of members is compared in the methods that have both. The methods disagree on it if two put it in opposite orders, each by more than any stated margin, and it's otherwise too close to tell if one is within that margin. Signs are counted likewise. A percentage is null where the mean size is within the margin. Agreement between methods doesn't show that they're right.", "quantities": [{"quantity": "the thermal resistivity that 1e20 defects per cm³ add at 300 K, in m K/kW", "methods_and_checks": ["Each value is from VASP's force constants in that method, our T-matrix for one defect, and phono3py's Boltzmann equation, with our own sum over the three lowest branches. HSE06 and PBEsol take part of their force constants from r²SCAN, so the three aren't independent. Scattering by free carriers is left out, and for dopants that give them the measured added resistivity is typically four times r²SCAN's. For other impurities r²SCAN's is typically off by a factor of 1.6, either way. Both missed our pass mark of 1.5. Defects nearly always lower the conductivity, so the tally of signs says little here."], "members": [{"member": "α-Ga2O3", "r²SCAN": 14.3, "HSE06": 14.1, "PBEsol": 15.4}, {"member": "β-Ga2O3", "note": "It's at 4i (0.3412, 0, 0.1853).", "r²SCAN": 18.1, "HSE06": 18.3, "PBEsol": 19.9}, {"member": "ordered InGaZnO4", "r²SCAN": 9.31, "HSE06": 8.82, "PBEsol": 9.46}, {"member": "GaAs", "r²SCAN": 23.3, "HSE06": 23.9, "PBEsol": 27.0}, {"member": "GaN", "r²SCAN": 5.96, "HSE06": 5.8, "PBEsol": 6.25}], "agreement": {"all methods": {"on_each_member's_sign": {"agree": 5, "disagree": 0}, "on_each_pair's_order": {"agree": 10, "disagree": 0}}, "HSE06 against r²SCAN": {"on_each_member's_sign": {"agree": 5, "disagree": 0}, "on_each_pair's_order": {"agree": 10, "disagree": 0}, "mean_difference": -0.01, "mean_absolute_difference_as_percent_of_the_mean_size": 2.3, "mean_absolute_difference_in_changes_between_members_as_percent_of_their_mean_size": 5.9}, "PBEsol against r²SCAN": {"on_each_member's_sign": {"agree": 5, "disagree": 0}, "on_each_pair's_order": {"agree": 10, "disagree": 0}, "mean_difference": 1.41, "mean_absolute_difference_as_percent_of_the_mean_size": 9.9, "mean_absolute_difference_in_changes_between_members_as_percent_of_their_mean_size": 19.8}}}, {"quantity": "the fall in the conductivity, as a mean over directions, at 300 K with 1e20 defects per cm³, in per cent", "methods_and_checks": ["Each value is from VASP's force constants in that method, our T-matrix for one defect, and phono3py's Boltzmann equation, with our own sum over the three lowest branches. HSE06 and PBEsol take part of their force constants from r²SCAN, so the three aren't independent. Scattering by free carriers is left out, and for dopants that give them the measured added resistivity is typically four times r²SCAN's. For other impurities r²SCAN's is typically off by a factor of 1.6, either way. Both missed our pass mark of 1.5. Defects nearly always lower the conductivity, so the tally of signs says little here."], "members": [{"member": "α-Ga2O3", "r²SCAN": 18.8, "HSE06": 17.0, "PBEsol": 18.9}, {"member": "β-Ga2O3", "note": "It's at 4i (0.3412, 0, 0.1853).", "r²SCAN": 25.6, "HSE06": 23.1, "PBEsol": 25.6}, {"member": "ordered InGaZnO4", "r²SCAN": 18.7, "HSE06": 18.4, "PBEsol": 18.1}, {"member": "GaAs", "r²SCAN": 50.2, "HSE06": 52.8, "PBEsol": 49.9}, {"member": "GaN", "r²SCAN": 58.5, "HSE06": 57.6, "PBEsol": 58.0}], "agreement": {"margin": 1.0, "all methods": {"on_each_member's_sign": {"agree": 5, "disagree": 0}, "on_each_pair's_order": {"agree": 9, "disagree": 0, "too_close_to_tell": 1}}, "HSE06 against r²SCAN": {"on_each_member's_sign": {"agree": 5, "disagree": 0}, "on_each_pair's_order": {"agree": 9, "disagree": 0, "too_close_to_tell": 1}, "mean_difference": -0.58, "mean_absolute_difference_as_percent_of_the_mean_size": 4.7, "mean_absolute_difference_in_changes_between_members_as_percent_of_their_mean_size": 10.5}, "PBEsol against r²SCAN": {"on_each_member's_sign": {"agree": 5, "disagree": 0}, "on_each_pair's_order": {"agree": 9, "disagree": 0, "too_close_to_tell": 1}, "mean_difference": -0.26, "mean_absolute_difference_as_percent_of_the_mean_size": 0.9, "mean_absolute_difference_in_changes_between_members_as_percent_of_their_mean_size": 1.7}}}, {"quantity": "the guest's mean stiffness against being moved alone, as a change in per cent from that of the atom that it replaces", "methods_and_checks": ["Each value is from VASP's force constants in that method, our T-matrix for one defect, and phono3py's Boltzmann equation, with our own sum over the three lowest branches. HSE06 and PBEsol take part of their force constants from r²SCAN, so the three aren't independent. Scattering by free carriers is left out, and for dopants that give them the measured added resistivity is typically four times r²SCAN's. For other impurities r²SCAN's is typically off by a factor of 1.6, either way. Both missed our pass mark of 1.5."], "members": [{"member": "α-Ga2O3", "r²SCAN": 90.0, "HSE06": 100.0, "PBEsol": 98.0}, {"member": "β-Ga2O3", "note": "It's at 4i (0.3412, 0, 0.1853).", "r²SCAN": 82.0, "HSE06": 93.0, "PBEsol": 90.0}, {"member": "ordered InGaZnO4", "r²SCAN": 108.0, "HSE06": 121.0, "PBEsol": 118.0}, {"member": "GaAs", "r²SCAN": 81.0, "HSE06": 74.0, "PBEsol": 81.0}, {"member": "GaN", "r²SCAN": 104.0, "HSE06": 110.0, "PBEsol": 108.0}], "agreement": {"margin": 2.0, "all methods": {"on_each_member's_sign": {"agree": 5, "disagree": 0}, "on_each_pair's_order": {"agree": 9, "disagree": 0, "too_close_to_tell": 1}}, "HSE06 against r²SCAN": {"on_each_member's_sign": {"agree": 5, "disagree": 0}, "on_each_pair's_order": {"agree": 9, "disagree": 0, "too_close_to_tell": 1}, "mean_difference": 6.6, "mean_absolute_difference_as_percent_of_the_mean_size": 10.1, "mean_absolute_difference_in_changes_between_members_as_percent_of_their_mean_size": 59.2}, "PBEsol against r²SCAN": {"on_each_member's_sign": {"agree": 5, "disagree": 0}, "on_each_pair's_order": {"agree": 9, "disagree": 0, "too_close_to_tell": 1}, "mean_difference": 6.0, "mean_absolute_difference_as_percent_of_the_mean_size": 6.5, "mean_absolute_difference_in_changes_between_members_as_percent_of_their_mean_size": 31.6}}}]}